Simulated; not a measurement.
{"formula": "LiSr3NbO6", "space_group": "R-3c", "property": "elastic stiffness", "method": {"name": "r²SCAN, from the stresses under strains of about 1% with the atoms relaxed, at 0 K", "program": "dft", "known_error": "In our tests of r²SCAN on semiconductors and insulators without moments, the bulk modulus was typically 6% from the measured one (167 crystals), and the shear modulus 4%, mostly too high (57)."}, "notes": ["The constants are the independent ones, in Voigt's notation, with x along a and y in the plane of a and b.", "The first three moduli are a polycrystal's, as Hill's means of Reuss's and Voigt's bounds, and they give the sound speeds and the Debye temperature. The hydrostatic bulk modulus is a single crystal's, in the limit of zero pressure. The minimum conductivity is Cahill's estimate of what vibrations alone would carry in the same solid fully disordered, at high temperature, and isn't the crystal's.", "An elastically stable crystal can still have unstable vibrations.", "The remaining notes are on the crystal's structure and ground state.", "In a wide-gap oxide of Ti, V, Nb, Ta, Mo or W, the gap in r²SCAN is typically 0 to 15% below the measured edge of absorption, by our tests."], "structure": {"cell": {"a": 9.802, "c": 11.17}, "sites": [["Li", "6a", 0, 0, 0.25], ["Sr", "18e", 0.3534, 0, 0.25], ["Nb", "6b", 0, 0, 0], ["O", "36f", 0.0243, 0.1763, 0.3955]], "relaxed_in": "r²SCAN", "starting_structure": "a calculated one from the Materials Project"}, "values": {"bulk_modulus_GPa": 101, "shear_modulus_GPa": 52.2, "young_modulus_GPa": 134, "poisson_ratio": 0.28, "elastically_stable": true, "elastic_constants_GPa": {"C11": 187, "C12": 81.7, "C13": 48.3, "C33": 185, "C44": 44.0, "C14": -5.8}, "density_g_per_cm3": 4.92, "hydrostatic_bulk_modulus_GPa": 101, "bulk_modulus_bounds_GPa": [101, 102], "shear_modulus_bounds_GPa": [50.9, 53.5], "universal_anisotropy_index": 0.27, "bulk_over_shear_modulus": 1.94, "young_moduli_along_x_y_z_GPa": [146, 146, 167], "linear_compressibilities_along_x_y_z_per_TPa": [3.03, 3.03, 3.83], "longitudinal_sound_speed_km_per_s": 5.9, "transverse_sound_speed_km_per_s": 3.26, "mean_sound_speed_km_per_s": 3.63, "debye_temperature_K": 448, "minimum_lattice_thermal_conductivity_W_per_m_K": 1.2}, "ground_state": {"method": "r²SCAN", "program": "dft", "energy_above_hull_meV_per_atom": 0, "magnetic_order": "none"}, "run_times": {"this_property": ["r²SCAN relaxation in a fixed cell for the elastic constants, 5 runs (22 atoms, 54 k-points): from 8 s (3 steps) to 19 s (5 steps) on 16 vCPUs (AMD EPYC), summing to 71 s."]}}